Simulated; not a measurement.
{"formula": "Bi2O2(SeO3)", "space_group": "Aem2", "property": "electronic permittivity and Born charges", "method": {"name": "HSE06 perturbation theory, with the ions held, on the structure from r²SCAN+rVV10", "program": "dft", "known_error": "In our tests of HSE06 on 19 crystals without moments, the electronic permittivity was typically 2% from the measured one, and at worst 35% too low."}, "notes": ["The indices and the reflectance, at normal incidence, hold well below the gap and above the vibrations, and the polarisability is by Clausius and Mossotti's relation. A single permittivity is a mean over directions, and the single index and the reflectance follow from the mean electronic permittivity. The principal indices are listed lowest first, and the birefringence is their spread.", "Tensors have x along a and y in the plane of a and b, and a Born tensor is that of the atom at its site's listed position, with a row for each direction of the field. An element's sites are numbered in the structure's order.", "The structure's stability wasn't tested in HSE06.", "The values leave out spin–orbit coupling.", "The remaining notes are on the crystal's structure and ground state.", "Without spin–orbit coupling, a wide gap in r²SCAN+rVV10 of an oxide of Bi is typically within about 10% of the measured edge of absorption.", "With spin–orbit coupling a gap in r²SCAN+rVV10 is usually too narrow, so it needn't be nearer the real one than the gap without."], "caution": "The crystal's structure or ground state is in some doubt; see the notes after the results.", "structure": {"cell": {"a": 11.325, "b": 16.244, "c": 5.475}, "sites": [["Bi", "4c", 0.1193, 0.25, 0], ["Bi", "4c", 0.379, 0.25, 0.4682], ["Bi", "8d", 0.1113, 0.0851, 0.4653], ["Se", "8d", 0.3599, 0.0852, 0.9533], ["O", "4a", 0, 0, 0.2499], ["O", "4c", 0.2045, 0.25, 0.3635], ["O", "8d", 0.0109, 0.1625, 0.1958], ["O", "8d", 0.2301, 0.0549, 0.0796], ["O", "8d", 0.3029, 0.1565, 0.7524], ["O", "8d", 0.4221, 0.1452, 0.1732]], "relaxed_in": "r²SCAN+rVV10", "starting_structure": "a measured one from the Crystallography Open Database"}, "values": {"electronic_permittivity": 4.54, "refractive_index": 2.13, "principal_refractive_indices": [2.075, 2.126, 2.19], "birefringence": 0.115, "reflectance_below_the_gap": 0.13, "electronic_polarisability_Å3_per_formula_unit": 16.3, "electronic_permittivity_tensor": [[4.31, 0, 0], [0, 4.52, 0], [0, 0, 4.79]], "born_charges_e": [{"site": "Bi1", "mean": 4.07, "tensor": [[3.67, 0, 0.44], [0, 3.92, 0], [0.25, 0, 4.62]]}, {"site": "Bi2", "mean": 4.61, "tensor": [[4.41, 0, 0.22], [0, 4.25, 0], [-0.56, 0, 5.19]]}, {"site": "Bi3", "mean": 4.46, "tensor": [[3.62, -0.21, -0.36], [-0.01, 4.96, -0.13], [-0.29, 0.27, 4.8]]}, {"site": "Se", "mean": 2.98, "tensor": [[3.27, 0.99, 0.49], [1.04, 2.56, -0.6], [0.73, -0.97, 3.11]]}, {"site": "O1", "mean": -2.72, "tensor": [[-1.95, -0.4, 0], [-0.54, -3.24, 0], [0, 0, -2.98]]}, {"site": "O2", "mean": -2.52, "tensor": [[-3.14, 0, -1.39], [0, -1.88, 0], [-1.05, 0, -2.54]]}, {"site": "O3", "mean": -2.65, "tensor": [[-2.2, -0.47, -0.13], [-0.54, -2.88, 0.54], [-0.42, -0.11, -2.88]]}, {"site": "O4", "mean": -2.14, "tensor": [[-2.61, -0.46, 0.97], [-1.34, -1.89, 0.53], [0.83, 0.07, -1.91]]}, {"site": "O5", "mean": -2.23, "tensor": [[-1.62, 0.1, -0.08], [0.13, -2.23, 0.87], [-0.39, 1.81, -2.83]]}, {"site": "O6", "mean": -2.14, "tensor": [[-1.95, -0.94, -0.76], [-0.39, -2.04, -1.09], [-0.37, -1.19, -2.43]]}]}, "ground_state": {"method": "r²SCAN+rVV10", "program": "dft", "energy_above_hull_meV_per_atom": 0, "magnetic_order": "none"}, "notes_on_the_results": {"notes": ["The field's k-mesh was a little too coarse. So the response is corrected by two thirds of the change that r²SCAN shows from that mesh to a converged one, since HSE06's electronic permittivity changed by about that share in our tests. Uncorrected, its mean is 4.47.", "Light that passes straight through the layers has indices of 2.126 and 2.190, which differ by 0.064.", "The remaining notes are on the crystal's structure and ground state.", "The ground state's band edges weren't searched for again with spin–orbit coupling, so its gap with that may be too wide."]}, "run_times": {"this_property": ["HSE06 single point (32 atoms, 6 k-points): 60 s on 16 vCPUs (AMD EPYC).", "HSE06 DFPT permittivity and Born charges with their ground state (32 atoms, 6 k-points): 11 min on 16 vCPUs (AMD EPYC).", "r²SCAN DFPT permittivity and Born charges with their ground state, 2 runs (32 atoms): 2.7 min (6 k-points) and 4.8 min (24 k-points, 128-point k-mesh for the field's response in a reduced basis) on 16 vCPUs (AMD EPYC).", "Together these used 5.1 vCPU-hours."]}}